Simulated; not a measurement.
{"formula": "CdS", "space_group": "R3m", "property": "Seebeck coefficient against doping and temperature", "of": {"carriers": "holes"}, "method": {"name": "Boltzmann equation at a constant relaxation time, on HSE06's bands with spin–orbit coupling, as our own script fitted them to its levels and r²SCAN's", "program": "The DFT code and BoltzTraP2 26.3.1", "known_error": "In our only tests with gaps over 1 eV in r²SCAN, on three oxides and TiCoSb, whose gaps reach 2.2 eV, it fell short of all 14 measured coefficients, typically by a third. Our checks add no k-points between the lines that a note describes, so a value can occasionally be off by several times what they show, above all where many bands cross near an edge, as in a supercell."}, "notes": ["Each mass is that of one parabolic band with as many holes and the same conductivity or Seebeck coefficient.", "The values without an axis are for grains of all orientations side by side.", "While one sign of carrier conducts, the coefficient depends on how the relaxation time changes with energy, and not on its length. The second set of values has scattering in proportion to the density of states, which in doped crystals missed measurements by more, nearly always falling short, and sometimes had the wrong sign.", "Doping only moves the Fermi level in the static crystal's bands, which is crude at 10²¹ per cm³. Phonon drag and polarons are left out, and whether the crystal can be so doped or so heated isn't calculated.", "The remaining notes are on the crystal's structure and ground state.", "The gap in r²SCAN+rVV10 is typically 20 to 30% too narrow, by our tests."], "caution": "Some of these results are doubtful; see the notes after them.", "structure": {"cell": {"a": 4.141, "c": 30.343}, "sites": [["Cd", "3a", 0, 0, 0], ["Cd", "3a", 0, 0, 0.2221], ["Cd", "3a", 0, 0, 0.4444], ["S", "3a", 0, 0, 0.0836], ["S", "3a", 0, 0, 0.3057], ["S", "3a", 0, 0, 0.528]], "relaxed_in": "r²SCAN+rVV10", "starting_structure": "a calculated one from the Alexandria database"}, "values": {"net_doping_per_cm3": [1e+18, 1e+19, 1e+20, 1e+21], "seebeck_coefficient_microvolt_per_K": {"300 K": [566, 370, 191, 64], "600 K": [675, 477, 284, 116], "900 K": [731, 533, 337, 155]}, "seebeck_coefficient_with_scattering_by_density_of_states_microvolt_per_K": {"300 K": [486, 292, 127, 40], "600 K": [603, 406, 219, 77], "900 K": [667, 469, 276, 109]}, "seebeck_coefficient_by_axis_microvolt_per_K": {"a": {"300 K": [562, 366, 188, 64], "600 K": [673, 475, 282, 117], "900 K": [732, 534, 338, 158]}, "c": {"300 K": [576, 379, 198, 62], "600 K": [678, 480, 286, 113], "900 K": [730, 531, 335, 149]}}, "conductivity_over_relaxation_time_1e18_per_ohm_m_s": {"300 K": [0.024, 0.24, 2.4, 24], "600 K": [0.024, 0.24, 2.4, 24], "900 K": [0.024, 0.24, 2.4, 23]}, "conductivity_over_relaxation_time_by_axis_1e18_per_ohm_m_s": {"a": {"300 K": [0.026, 0.26, 2.5, 24], "600 K": [0.025, 0.25, 2.5, 24], "900 K": [0.024, 0.24, 2.4, 24]}, "c": {"300 K": [0.022, 0.22, 2.2, 24], "600 K": [0.023, 0.23, 2.3, 23], "900 K": [0.022, 0.22, 2.2, 22]}}, "fermi_level_below_the_valence_band_top_eV": {"300 K": [-0.1, -0.03, 0.04, 0.19], "600 K": [-0.26, -0.14, -0.01, 0.18], "900 K": [-0.45, -0.27, -0.08, 0.15]}, "conductivity_mass_in_electron_masses": {"300 K": [1.2, 1.2, 1.2, 1.2], "600 K": [1.2, 1.2, 1.2, 1.2], "900 K": [1.2, 1.2, 1.2, 1.2]}, "seebeck_mass_in_electron_masses": {"300 K": [1.8, 1.8, 1.9, 2.2], "600 K": [2.0, 2.0, 2.1, 2.2], "900 K": [2.1, 2.1, 2.1, 2.1]}, "highest_power_factor_over_relaxation_time_1e10_W_per_m_K2_s": {"300 K": 11, "600 K": 32, "900 K": 56}, "doping_at_that_power_factor_per_cm3": {"300 K": 4e+20, "600 K": 8e+20, "900 K": 1e+21}, "seebeck_coefficient_at_that_power_factor_microvolt_per_K": {"300 K": 104, "600 K": 133, "900 K": 155}, "gap_of_these_bands_eV": 2.18}, "ground_state": {"method": "r²SCAN+rVV10", "program": "dft", "energy_above_hull_meV_per_atom": 0, "magnetic_order": "none"}, "notes_on_the_results": {"notes": ["The bands are r²SCAN's, corrected by a fit to HSE06's own levels at 39 k-points. Near the edges the fit misses a point that is left out of it by about 3 meV, on average.", "The bands have a gap of 2.18 eV, against a gap of 1.62 eV in r²SCAN with spin–orbit coupling.", "Within 0.3 eV of their top, the valence bands have maxima at Γ (one valley, shared by 2 bands), at Γ (one valley, 0.07 eV lower) and at the zone-boundary point k = (0, 0, 1.5) (one valley, shared by 2 bands, 0.25 eV lower). Here k is in the reciprocal axes of the conventional cell. Valleys with a barrier of under 15 meV between them count as one. Where two bands cross, the interpolation can make the crossing look like a valley.", "The sums count the calculated bands' states within 1.2 eV of the band edges, with BoltzTraP2's limit on the Fermi function's argument (fd._FD_XMAX) set to 60. For the second set, our script finds the mean squared velocity at each energy in bins of 0.005 meV, on up to eight randomly shifted k-meshes.", "BoltzTraP2 interpolated the bands from 408 k-points that symmetry leaves distinct, and misses further points near the edges by about 1 meV. The crystal's lattice planes lie up to 10.1 Å apart, so each k-point near a band edge was put on a line of 16 across the zone, at right angles to those planes. As a check, the sums were repeated with lines of half as many, and with a Fourier series that is smoother from one line to the next, each time with other random shifts. That changes the given tables of Seebeck coefficients and conductivities by 3% or less, with a coefficient's size taken as at least 86 μV/K and at most 500.", "The highest power factor is sought among the dopings of 10¹⁷ to 10²¹ per cm³ that give the coefficient the carriers' own sign, and leave the Fermi level within 0.5 eV of the gap. At 900 K it is still rising at one of those limits."]}, "run_times": {"this_property": ["r²SCAN single point, 2 runs (6 atoms): 6 s (100 k-points) and 11 s (338 k-points) on 4 vCPUs (AMD EPYC).", "r²SCAN single point with band energies, 2 runs (6 atoms, 100 k-points): 7 s (bands at 3 k-points) and 9 s (bands at 59 k-points) on 4 vCPUs (AMD EPYC).", "r²SCAN+SOC single point with band energies, 2 runs (6 atoms, 100 k-points): 13 s (bands at 42 k-points) and 13 s (bands at 52 k-points) on 16 vCPUs (AMD EPYC).", "r²SCAN+SOC single point with band energies, 2 runs (6 atoms, 100 k-points): 13 s (bands at 8 k-points) and 15 s (bands at 12 k-points) on 4 vCPUs (AMD EPYC).", "Gaussian-process model of a hybrid's correction to the bands, 3 runs: 1 to 2 s each on 4 vCPUs (AMD EPYC), summing to 5 s.", "HSE06+SOC single point with band energies, 2 runs (6 atoms, 49 k-points, light settings): 2.0 min (bands at 13 k-points) and 2.3 min (bands at 18 k-points) on 16 vCPUs (AMD EPYC).", "r²SCAN+SOC single point with band energies, 2 runs (6 atoms, 100 k-points, bands at 164 k-points): 50 s each on 16 vCPUs (Intel Xeon).", "BoltzTraP2, band interpolation and Boltzmann transport, 3 runs (6 atoms, 16 bands): from 35 s (216 irreducible k-points) to 38 s (408 irreducible k-points) on 4 vCPUs (AMD EPYC), summing to 1.8 min.", "BoltzTraP2, band interpolation and search for valleys (6 atoms, 16 bands, 86 irreducible k-points): 8 s on 4 vCPUs (AMD EPYC).", "Together these used 1.9 vCPU-hours."]}}